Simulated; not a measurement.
{"formula": "CsCdInTe3", "space_group": "C2/c", "property": "relaxed structure and ground state", "method": {"name": "vdW-DF-cx", "program": "VASP 6.6.1", "in_general": "The crystal is relaxed with density functional theory in VASP, a plane-wave PAW code, using vdW-DF-cx, a nonlocal van der Waals functional, with spin. DFT starts from a learned potential's guess (PET-MAD or PET-OMat) where that lies near the starting structure, and from the starting structure too where the guess goes far. A few collinear magnetic orders are tried wherever a moment survives, and the relaxation keeps the starting symmetry unless such an order lowers it. All this is at 0 K, for perfectly ordered crystals, without zero-point energy, spin–orbit coupling or a Hubbard U. VASP gives the energies, forces and stresses, and our own optimiser moves the atoms and the cell, with the stress corrected for the finite cutoff.", "caveats": ["Spin–orbit coupling, which is left out, may narrow this gap. In our tests on 257 tellurides, pooled over methods from PBE and r²SCAN to hybrids and G₀W₀, it took 0.2 eV off the gap in the median, and up to 0.6."]}, "values": {"volume_Å3_per_atom": 39.82, "density_g_per_cm3": 5.16, "formation_energy_eV_per_atom": -0.599, "band_gap_eV": 1.28, "least_direct_gap_eV": 1.28, "magnetic_order": "none"}, "structure": {"cell": {"a": 12.535, "b": 12.531, "c": 24.539, "beta": 97.36}, "sites": [["Cs", "8f", 0.0813, 0.3127, 0.0763], ["Cs", "8f", 0.1684, 0.0628, 0.424], ["Cd", "4e", 0, 0.4387, 0.25], ["Cd", "4e", 0, 0.9366, 0.25], ["Cd", "8f", 0.2489, 0.3123, 0.75], ["In", "8f", 0.0319, 0.3124, 0.8772], ["In", "8f", 0.218, 0.0623, 0.6224], ["Te", "8f", 0.0744, 0.1874, 0.551], ["Te", "8f", 0.0945, 0.0752, 0.1786], ["Te", "8f", 0.12, 0.4499, 0.6795], ["Te", "8f", 0.1304, 0.3001, 0.3215], ["Te", "8f", 0.1553, 0.1747, 0.8205], ["Te", "8f", 0.1748, 0.4368, 0.9491]], "relaxed_in": "vdW-DF-cx", "starting_structure": "a measured one from the Crystallography Open Database", "before_relaxation": {"space_group": "C2/c", "cell": {"a": 12.523, "b": 12.517, "c": 24.441, "beta": 97.38}, "sites": [["Cs", "8f", 0.0813, 0.3122, 0.0762], ["Cs", "8f", 0.1681, 0.0627, 0.4238], ["Cd", "4e", 0, 0.4395, 0.25], ["Cd", "4e", 0, 0.9357, 0.25], ["Cd", "8f", 0.2478, 0.3127, 0.75], ["In", "8f", 0.0321, 0.3124, 0.8782], ["In", "8f", 0.218, 0.0625, 0.6221], ["Te", "8f", 0.0756, 0.1875, 0.552], ["Te", "8f", 0.0979, 0.0718, 0.1795], ["Te", "8f", 0.1172, 0.4477, 0.6793], ["Te", "8f", 0.1331, 0.3033, 0.3205], ["Te", "8f", 0.1525, 0.1774, 0.8206], ["Te", "8f", 0.1746, 0.4374, 0.9479]]}}, "measured": ["Measured at an unlisted temperature: a = 12.523 Å, b = 12.517 Å, c = 24.441 Å and β = 97.38° (Li et al., Chemistry of Materials, 2013; COD 4001777). The relaxed volume is 0.6% larger. In the measured cell, the relaxed fractional coordinates put every atom within 0.07 Å of its measured place."], "notes_on_the_results": {"notes": ["Relaxed CsCdInTe₃: space group C2/c, 48 atoms in the primitive cell, 39.82 Å³ per atom, 5.16 g/cm³", "Neighbours: Cs1 and Cs2 have 8 Te (6 at 3.80 to 3.90 and 2 at 4.47 to 4.48 Å) and 2 Cs at 4.43 Å. Cd1, Cd2 and Cd3 have 4 Te at 2.80 to 2.83 Å [CdTe₄ tetrahedron, angles 104 to 120°]. In1 and In2 have 4 Te at 2.79 to 2.82 Å [InTe₄ tetrahedron, angles 103 to 121°]. Te1 and Te6 have 2 In at 2.82 Å (104° apart) and 4 Cs (2 at 3.80 to 3.81 and 2 at 4.47 to 4.48 Å). Te2, Te3, Te4 and Te5 have 1 In at 2.79 to 2.80 Å, 2 Cd at 2.80 to 2.83 Å and 2 Cs at 3.88 to 3.90 Å.", "Formation energy: −0.599 eV per atom, from bcc Cs (space group Im-3m), hcp Cd (space group P6_3/mmc), tetragonal In (space group I4/mmm) and trigonal Te (space group P3_121).", "Magnetism: no moments survive from a start with parallel spins.", "Band gap (vdW-DF-cx): 1.28 eV, direct, at Γ. Spin–orbit coupling, which is left out, may narrow this gap. In our tests on 257 tellurides, pooled over methods from PBE and r²SCAN to hybrids and G₀W₀, it took 0.2 eV off the gap in the median, and up to 0.6."]}, "run_times": {"this_calculation": ["The learned potential PET-MAD, first guess at the structure, which DFT may not use (48 atoms): 14 s on 4 vCPUs (AMD EPYC).", "VASP, vdW-DF-cx single point (48 atoms, 4 k-points, spin-polarised, light settings): 13 min on 32 vCPUs (AMD EPYC).", "The learned potential PET-OMat, finite-difference Hessian to precondition DFT's relaxation, 2 runs (48 atoms): 16 to 17 s each on 4 vCPUs (AMD EPYC).", "VASP, vdW-DF-cx relaxation, 2 runs (48 atoms): 36 min (4 k-points, 4 steps) and 51 min (15 k-points, 3 steps) on 32 vCPUs (AMD EPYC).", "VASP, vdW-DF-cx single point with band energies (48 atoms, 9 k-points, bands at 38 k-points): 86 min on 32 vCPUs (AMD EPYC).", "Together these used 99 vCPU-hours."]}}